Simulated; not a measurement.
{"formula": "TaPd6Cu", "space_group": "P4/mmm", "property": "plasma frequency and Fermi velocity", "method": {"name": "r²SCAN", "program": "The DFT code and BoltzTraP2 26.3.1", "known_error": "In our tests on 28 metals, its plasma frequencies missed the measured ones by 13% in the median and were mostly too high, most of all in the magnets Fe and FeSn, at 1.7 and 2.6 times the measured."}, "notes": ["BoltzTraP2 interpolated the bands from 1092 irreducible k-points. The sums over the Fermi surface are at 300 K, without spin–orbit coupling. The plasma frequency is Drude's, unscreened. All electrons are taken to have one mean free path λ, which isn't calculated. Correlations that make electrons heavier are left out."], "caution": "The crystal's structure or ground state is in some doubt; see the notes after the results.", "structure": {"cell": {"a": 3.904, "c": 7.73}, "sites": [["Ta", "1a", 0, 0, 0], ["Pd", "1c", 0.5, 0.5, 0], ["Pd", "1d", 0.5, 0.5, 0.5], ["Pd", "4i", 0, 0.5, 0.2478], ["Cu", "1b", 0, 0, 0.5]], "relaxed_in": "r²SCAN", "starting_structure": "a calculated one from the Alexandria database"}, "values": {"plasma_frequency_eV": 4.33, "rms_fermi_velocity_1e5_m_per_s": 3.94, "resistivity_times_mean_free_path_1e-16_ohm_m2": 11.8, "lowest_plasma_frequency_eV": 3.27, "highest_plasma_frequency_eV": 4.77, "resistivity_times_mean_free_path_along_best_axis_1e-16_ohm_m2": 10.5, "resistivity_times_mean_free_path_along_worst_axis_1e-16_ohm_m2": 15.9}, "ground_state": {"method": "r²SCAN", "program": "dft", "energy_above_hull_meV_per_atom": 5, "magnetic_order": "none"}, "notes_on_the_results": {"notes": ["The plasma frequency is 4.77 eV in the ab plane and 3.27 along c, with a root mean square of 4.33. On their own k-mesh, these sums have 0.68 states per eV and atom at the Fermi level.", "The resistivity times λ is 10.5 × 10⁻¹⁶ Ω m² in the ab plane and 15.9 along c, with a harmonic mean of 11.8.", "The remaining notes are on the crystal's structure and ground state.", "The crystal lies 5 meV per atom above another structure of this formula, one built by analogy with a form of TiPd₆Cu, in space group P4/mmm too but with its atoms arranged differently."]}, "run_times": {"this_property": ["r²SCAN single point with band energies, 2 runs (8 atoms, 384 k-points): 15 s (bands at 72 k-points) and 21 s (bands at 175 k-points) on 4 vCPUs (AMD EPYC).", "r²SCAN single point with band energies, 5 runs (8 atoms, 384 k-points): from 8 s (bands at 405 k-points) to 14 s (bands at 320 k-points) on 16 vCPUs (AMD EPYC), summing to 60 s.", "BoltzTraP2, band interpolation and Boltzmann transport, 4 runs (8 atoms, 7 bands): from 6 s (72 irreducible k-points) to 11 s (1,092 irreducible k-points) on 4 vCPUs (AMD EPYC), summing to 30 s.", "Together these used 20 vCPU-minutes."]}}